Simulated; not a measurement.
{"formula": "CuInO2", "space_group": "P6_3/mmc", "property": "surface energy and band edges", "of": {"face": "(1 0 -1 2)", "termination": "O, with CuO at 0.83 Å beneath it as cut"}, "method": {"name": "r²SCAN on a slab, with HSE06 for the band edges that are marked so", "program": "dft", "known_error": "In our tests on ten faces, ionisation energies were on average 0.4 eV off in HSE06 and 0.8 in r²SCAN, and up to 1.1 and 1.7 too low (MgO), and seven faces' affinities 0.3 and 0.4 eV off on average, and up to 0.9 and 1.2; the surface energy is untested."}, "notes": ["The band edges are the crystal's own, and leave out the face's states in the gap.", "The cut parts a slightly buckled plane of atoms, and a face that ends in the whole plane can have very different values.", "The cut breaks 14.1 In–O (2.18 Å) bonds per nm², for the two new faces together.", "The slab is bare and stoichiometric. A learned potential (PET-OMat) chose its cut and starting positions, from which r²SCAN relaxed it, with its middle held. A reconstruction may have been missed.", "The remaining notes are on the crystal's structure and ground state.", "r²SCAN binds monovalent Cu in oxides too weakly against divalent Cu and the metal, by about 0.1 eV for each Cu atom in our test against measurement. So it makes Cu₂O unstable against CuO and Cu, though the real one is stable.", "r²SCAN puts Cu's and Ag's filled d levels too high, so such a compound's gap is typically 0.8 to 1.5 eV too narrow, and can close."], "caution": "Some of these results are doubtful; see the notes after them.", "structure": {"cell": {"a": 3.307, "c": 11.545}, "sites": [["Cu", "2c", "1/3", "2/3", 0.25], ["In", "2a", 0, 0, 0], ["O", "4f", "1/3", "2/3", 0.0916]], "relaxed_in": "r²SCAN", "starting_structure": "a calculated one from the Open Quantum Materials Database", "slab": {"atoms": 48, "thickness_A": 15.4, "surface_cell": {"a": 3.31, "b": 12.89, "gamma": 90.0}}}, "values": {"surface_energy_J_per_m2": 1.19, "ionisation_energy_eV": 4.98, "electron_affinity_eV": 4.31, "ionisation_energy_hse06_eV": 5.65, "electron_affinity_hse06_eV": 3.97, "gap_at_face_eV": 0.46, "empty_surface_states_below_conduction_bottom_eV": 0.21, "tensile_surface_stress_averaged_over_directions_N_per_m": 1.7, "outer_atoms_move_out_from_slab_middle_A": {"O": -0.44}}, "ground_state": {"method": "r²SCAN", "program": "dft", "energy_above_hull_meV_per_atom": 21, "magnetic_order": "none"}, "notes_on_the_results": {"notes": ["Relaxing moves O atoms by up to 1.4 Å, so the values are of a face that has rearranged, and may no longer end as it was cut."]}, "run_times": {"this_property": ["The learned potential PET-OMat, first guess at the structure, which DFT may not use (8 atoms): 9 s on 4 vCPUs (AMD EPYC).", "The learned potential PET-OMat, screening and relaxations of candidate slabs, 3 runs (at most 128 atoms): from 95 s (1 face) to 9.0 min (13 faces) on 16 vCPUs, summing to 12 min.", "r²SCAN relaxation in a fixed cell, 7 runs (cell with vacuum): from 21 s (32 atoms, 14 k-points, 4 steps) to 1.9 min (96 atoms, 18 k-points, 4 steps) on 16 vCPUs, summing to 6.2 min.", "r²SCAN single point, 9 runs: from 14 s (32 atoms, 10 k-points, cell with vacuum) to 3.2 min (96 atoms, 45 k-points, cell with vacuum) on 16 vCPUs (AMD EPYC), summing to 9.4 min.", "r²SCAN single point, 3 runs: from 10 s (8 atoms, 324 k-points) to 38 s (32 atoms, 10 k-points, cell with vacuum) on 4 vCPUs (AMD EPYC), summing to 62 s.", "r²SCAN single point with band energies, 3 runs (cell with vacuum): from 40 s (48 atoms, 27 k-points, bands at 23 k-points) to 4.8 min (96 atoms, 45 k-points, bands at 17 k-points) on 16 vCPUs (AMD EPYC), summing to 6.6 min.", "r²SCAN single point with band energies, 2 runs (8 atoms, bands at 1 k-point): 5 s (192 k-points) and 5 s (243 k-points) on 4 vCPUs (AMD EPYC).", "HSE06 single point with band energies (8 atoms, 192 k-points, bands at 2 k-points): 13 s on 16 vCPUs (AMD EPYC).", "HSE06 single point, 3 runs (cell with vacuum): from 65 s (32 atoms, 10 k-points) to 10 min (64 atoms, 8 k-points) on 16 vCPUs (AMD EPYC), summing to 12 min.", "Together these used 13 vCPU-hours.", "These runs were for 3 cuts of its faces together."]}}